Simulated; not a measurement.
{"formula": "MgRh4Sn6", "space_group": "I-42m", "property": "Bader charges", "method": {"name": "r²SCAN, with Bader's analysis of the density", "program": "our DFT code", "known_error": "In our tests on over 100 crystals, our DFT code's and VASP's mean charges of an element differed by 0.01 e in the median, and by about 0.3 e at most, in perchlorates, where our DFT code's match a calculation with all the electrons."}, "notes": ["Sites are numbered by element in the order of the structure's list, and are given only where an element's atoms differ by 0.05 e or more.", "A Bader charge is not an oxidation state: in a salt it's usually smaller, and in an alloy it also counts how the atoms share the space.", "Our own script averages the atoms' charges, and gives any maximum of the density on a bond between two like atoms of a non-metal or metalloid to those atoms.", "Electrons between the atoms, as in an electride, count as an atom's unless the density has a maximum there.", "The values leave out spin–orbit coupling."], "values": {"mean_charges_e": {"Mg": 1.57, "Rh": -1.0, "Sn": 0.41}, "charges_of_unlike_sites_e": {"Sn1": 0.47, "Sn2": 0.37}, "mean_basin_volumes_Å3": {"Mg": 7.8, "Rh": 21.4, "Sn": 22.6}}, "structure": {"cell": {"a": 6.861, "c": 9.717}, "sites": [["Mg", "2a", 0, 0, 0], ["Rh", "8i", 0.1866, 0.1866, 0.4238], ["Sn", "4c", 0, 0.5, 0], ["Sn", "8i", 0.1613, 0.1613, 0.7065]], "relaxed_in": "r²SCAN", "starting_structure": "a calculated one from the Alexandria database"}, "ground_state": {"method": "r²SCAN", "program": "our DFT code", "energy_above_hull_meV_per_atom": 9, "magnetic_order": "none"}, "run_times": {"this_property": ["Our DFT code, r²SCAN single point with Bader charges (11 atoms, 7×7×7 k-mesh): 51 s on 4 vCPUs (AMD EPYC)."]}}